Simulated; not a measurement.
{"material": "amorphous Ta₀.₇Mg₀.₃O₂.₀₅ on monolayer WSe₂", "family": "amorphous insulators on monolayer channels", "design": {"channel": "WSe2", "host": "Ta", "guest": "Mg", "share": 0.3, "nitrogen": 0}, "what": "one periodic stack of amorphous Ta₀.₇Mg₀.₃O₂.₀₅ and monolayer WSe₂, with two interfaces", "formula": "Mg12Ta28W12H8O86Se24", "method": "A stack is periodic, with one perfect trigonal prismatic sheet of 12 formula units between the two faces of a film of the insulator. The film was melted and quenched alone by the learned potential PET-MAD, with every mass set to 25 u, and four hydrogens on each face, which extra anions balance (two H₂O in an oxide). Restraints kept it within 21 Å, the anions apart, and each hydrogen on an anion near its face. That potential, with D3's dispersion, laid the sheet on the film and set the stack's height. Then r²SCAN+rVV10 relaxed its atoms for up to about eight steps at Γ, and r²SCAN at one other k-point lined up the sheet and the film's middle by the potentials at their atoms. The insulator's edges are medians over 6 cells of the glass alone, which PET-MAD quenched and r²SCAN relaxed. They are from PBE0 with 1/ε∞ of exact exchange, in one snapshot of PET-MAD's zero-point and 300 K vibrations. The sheet is cut from the 2H crystal, as r²SCAN+rVV10 relaxes that. Its edges are the free sheet's in HSE06, each moved as spin–orbit coupling moves r²SCAN's. The code is our DFT code, but for the crystal, the spin–orbit shifts and the glass's ε∞, which are VASP's.", "check_against_measurements": {"summary": "This method failed its check, against 20 barriers for holes by photoemission on MoS₂ and WS₂ of one or more layers. A change of insulator was 1.31 eV off (root mean square), where 0.5 was allowed and predicting no change gives 1.28. The values were 1.0 eV off, and the worst, one each of TiO₂ and ZnO, 2.5 eV. Three changes of channel on silica were 0.95 eV off, against 0.57. Six conduction edges by internal photoemission were from 0.4 eV too low to 1.4 eV too high. These figures are from before hydrogen was tethered to the anions in the melt. The channel's gap, which the barrier for electrons subtracts, is unchecked, as are the density, the permittivity and the bonds.", "properties": {}}, "caveats": ["The barriers rest on the dipoles of the film's faces, which the potential and the assumed amount of hydrogen set, and the standard errors leave that out. The potential feels no long-range field, and nothing keeps a film unpolarised. So a stack's barriers are for the film's middle, between faces whose own can differ by 2 eV. An insulator that is grown on a sheet may meet it quite differently, and its screening of the sheet's gap isn't included.", "A stack has a gap if r²SCAN gives it over 0.3 eV at its one k-point. The others are averaged in, and the mean is unsound if they are the majority.", "By our own rule, a cell is partly crystallised if its cations' strongest Bragg peak is over half a perfect crystal's. Glassy ones have 0.15 to 0.4 of it, and some lie between.", "The hybrid's gaps of these glasses can miss those of real films by about 2 eV either way. Silica's is 9.9 eV against a measured 8.9 (Afanas'ev and Stesmans, 2000).", "The quick quench leaves defects in some films, such as molecules of water, or silicon with under four anions."], "this_stack": {"electron_barrier_ev": 1.033, "hole_barrier_ev": 3.17, "r2scan_gap_at_one_k_point_ev": 2.156}, "mean_of_all_stacks": {"electron_barrier_ev": 0.788, "hole_barrier_ev": 3.415, "percent_with_a_gap": 100.0}, "partly_crystallised": false, "strongest_bragg_peak_of_the_cations": 0.171, "closest_pair_across_without_hydrogen": {"atoms": "Se–O", "angstrom": 2.97}, "hydrogens_on_no_anion": 0, "oxygens_with_two_or_more_hydrogens": 1, "quench_ps": 15.0, "structure_from_learned_potential": {"lattice_angstrom": [[11.424, 0.0, 0.0], [-5.712, 9.894, 0.0], [0.0, 0.0, 26.126]], "sites_fractional": [["W", 0.1655, 0.6688, 0.0617], ["Se", 0.8314, 0.3361, 0.9977], ["Se", 0.8325, 0.335, 0.1255], ["W", 0.3324, 0.0019, 0.0618], ["Se", 0.9989, 0.6688, 0.9982], ["Se", 0.0001, 0.67, 0.1258], ["W", 0.1653, 0.1693, 0.0612], ["Se", 0.8318, 0.8343, 0.9982], ["Se", 0.8332, 0.8375, 0.1256], ["W", 0.3324, 0.5027, 0.0619], ["Se", 0.9987, 0.1689, 0.9972], ["Se", 0.9966, 0.1694, 0.1232], ["W", 0.4984, 0.8354, 0.0619], ["Se", 0.1666, 0.5031, 0.9977], ["Se", 0.1645, 0.5014, 0.1251], ["W", 0.4984, 0.3349, 0.0625], ["Se", 0.1657, 0.0021, 0.9981], ["Se", 0.1659, 0.0032, 0.1249], ["W", 0.666, 0.6702, 0.0627], ["Se", 0.3335, 0.3363, 0.9984], ["Se", 0.331, 0.3349, 0.1253], ["W", 0.8306, 0.0016, 0.0609], ["Se", 0.4999, 0.6692, 0.9986], ["Se", 0.4983, 0.6691, 0.1259], ["W", 0.6652, 0.1689, 0.0617], ["Se", 0.3323, 0.8354, 0.998], ["Se", 0.3316, 0.8353, 0.1255], ["W", 0.8342, 0.5026, 0.0625], ["Se", 0.4986, 0.1694, 0.9983], ["Se", 0.4984, 0.1683, 0.1257], ["W", 0.9989, 0.8356, 0.0618], ["Se", 0.6668, 0.5023, 0.0005], ["Se", 0.666, 0.5024, 0.1261], ["W", 0.9982, 0.3365, 0.0608], ["Se", 0.664, 0.0018, 0.9977], ["Se", 0.6653, 0.0024, 0.1253], ["O", 0.2769, 0.0551, 0.8122], ["Ta", 0.203, 0.1713, 0.8147], ["O", 0.5983, 0.9908, 0.4615], ["O", 0.076, 0.4269, 0.3809], ["O", 0.5895, 0.001, 0.6809], ["O", 0.4045, 0.0471, 0.6065], ["Ta", 0.375, 0.5106, 0.7469], ["O", 0.7364, 0.6088, 0.6781], ["O", 0.5474, 0.8251, 0.3766], ["Ta", 0.9218, 0.3292, 0.6535], ["O", 0.1602, 0.9121, 0.5553], ["O", 0.408, 0.0006, 0.5036], ["O", 0.8949, 0.1482, 0.6462], ["O", 0.078, 0.3502, 0.8262], ["O", 0.9094, 0.4453, 0.8514], ["O", 0.2363, 0.024, 0.407], ["O", 0.3467, 0.5615, 0.4023], ["Ta", 0.8943, 0.9158, 0.3571], ["O", 0.394, 0.7986, 0.5628], ["O", 0.0032, 0.0374, 0.3015], ["O", 0.0775, 0.503, 0.6561], ["O", 0.7495, 0.2471, 0.496], ["O", 0.7683, 0.229, 0.7844], ["Mg", 0.6379, 0.4521, 0.4992], ["Ta", 0.2035, 0.1696, 0.4243], ["O", 0.8947, 0.8007, 0.5632], ["Mg", 0.6183, 0.8754, 0.7376], ["O", 0.0891, 0.0734, 0.7492], ["O", 0.7479, 0.7826, 0.3978], ["Ta", 0.1827, 0.4781, 0.4465], ["O", 0.272, 0.9904, 0.7051], ["Ta", 0.8965, 0.921, 0.7928], ["O", 0.6954, 0.8105, 0.7906], ["O", 0.5345, 0.7413, 0.4747], ["Ta", 0.9464, 0.3782, 0.7904], ["O", 0.9673, 0.5889, 0.2771], ["O", 0.0703, 0.6281, 0.5589], ["Ta", 0.3446, 0.9764, 0.7636], ["O", 0.0104, 0.4464, 0.4718], ["O", 0.7795, 0.5217, 0.3647], ["Ta", 0.6733, 0.6457, 0.8271], ["Ta", 0.5688, 0.4042, 0.3798], ["O", 0.5849, 0.5359, 0.4454], ["O", 0.8326, 0.5617, 0.5183], ["Mg", 0.2311, 0.6135, 0.5732], ["Mg", 0.0786, 0.9061, 0.6962], ["O", 0.0161, 0.8337, 0.3682], ["Ta", 0.4766, 0.9396, 0.6172], ["O", 0.5212, 0.9777, 0.7714], ["O", 0.2885, 0.1098, 0.2978], ["O", 0.1759, 0.2658, 0.3522], ["O", 0.2413, 0.7871, 0.7635], ["Ta", 0.4288, 0.8231, 0.4885], ["O", 0.9421, 0.8174, 0.7529], ["Mg", 0.8716, 0.6243, 0.7311], ["Mg", 0.7334, 0.2632, 0.3199], ["O", 0.2255, 0.5485, 0.2924], ["O", 0.2453, 0.5579, 0.7399], ["O", 0.2806, 0.3265, 0.7716], ["O", 0.7596, 0.2962, 0.6843], ["O", 0.3218, 0.3725, 0.2689], ["O", 0.9919, 0.9862, 0.6534], ["Mg", 0.4321, 0.0819, 0.3239], ["Ta", 0.8649, 0.9214, 0.5975], ["O", 0.834, 0.765, 0.3039], ["Ta", 0.5999, 0.6259, 0.6541], ["Ta", 0.0064, 0.733, 0.5283], ["O", 0.1781, 0.3167, 0.458], ["O", 0.4295, 0.4511, 0.6851], ["O", 0.2253, 0.1268, 0.4923], ["O", 0.3902, 0.2881, 0.4019], ["O", 0.4195, 0.9918, 0.2424], ["Ta", 0.183, 0.1797, 0.2878], ["O", 0.8035, 0.0203, 0.356], ["O", 0.8405, 0.0146, 0.7412], ["Mg", 0.9607, 0.2215, 0.36], ["O", 0.523, 0.687, 0.7082], ["O", 0.0652, 0.6479, 0.3661], ["O", 0.5288, 0.5382, 0.3508], ["Ta", 0.1697, 0.6664, 0.7011], ["Ta", 0.3144, 0.0818, 0.5438], ["O", 0.3052, 0.2158, 0.5878], ["Ta", 0.1918, 0.8425, 0.3946], ["O", 0.4997, 0.2453, 0.5154], ["O", 0.9915, 0.2934, 0.727], ["Mg", 0.7925, 0.145, 0.5452], ["O", 0.2937, 0.8842, 0.3379], ["O", 0.9262, 0.3322, 0.3004], ["O", 0.8834, 0.0413, 0.5493], ["O", 0.311, 0.8033, 0.4356], ["O", 0.5014, 0.1809, 0.7418], ["Ta", 0.0637, 0.5102, 0.317], ["O", 0.1766, 0.2675, 0.6679], ["O", 0.5124, 0.0942, 0.4004], ["Ta", 0.6367, 0.1485, 0.7309], ["Ta", 0.911, 0.6653, 0.3289], ["O", 0.7327, 0.5558, 0.7881], ["O", 0.133, 0.1707, 0.2159], ["O", 0.6257, 0.0221, 0.5779], ["Mg", 0.9148, 0.4494, 0.5325], ["O", 0.4819, 0.5776, 0.8045], ["O", 0.3162, 0.7659, 0.6576], ["O", 0.5948, 0.5426, 0.8881], ["O", 0.5779, 0.2957, 0.3278], ["O", 0.0254, 0.066, 0.8403], ["O", 0.6522, 0.3479, 0.436], ["O", 0.0468, 0.7218, 0.6847], ["O", 0.2955, 0.2731, 0.8731], ["O", 0.6035, 0.0644, 0.3143], ["O", 0.0162, 0.0523, 0.4072], ["O", 0.8867, 0.322, 0.5848], ["O", 0.5154, 0.5068, 0.5975], ["Mg", 0.8429, 0.3689, 0.4322], ["O", 0.8438, 0.7918, 0.8504], ["Ta", 0.5554, 0.6683, 0.4108], ["O", 0.6865, 0.8052, 0.6236], ["Ta", 0.3244, 0.369, 0.6194], ["O", 0.7879, 0.2154, 0.3882], ["Ta", 0.6353, 0.0145, 0.3785], ["Mg", 0.3263, 0.474, 0.3327], ["O", 0.0657, 0.7717, 0.4632], ["O", 0.2782, 0.6137, 0.497], ["O", 0.9801, 0.5253, 0.75], ["O", 0.2473, 0.4535, 0.5883], ["Ta", 0.5687, 0.1576, 0.4691], ["Ta", 0.0113, 0.1441, 0.7], ["H", 0.3157, 0.4068, 0.236], ["H", 0.3351, 0.9129, 0.2516], ["H", 0.4877, 0.9716, 0.2544], ["H", 0.045, 0.0958, 0.2082], ["H", 0.3777, 0.3583, 0.8788], ["H", 0.0923, 0.3683, 0.8625], ["H", 0.8587, 0.4922, 0.8511], ["H", 0.6351, 0.541, 0.9205]]}, "structure_after_r2scan": {"lattice_angstrom": [[11.424, 0.0, 0.0], [-5.712, 9.894, 0.0], [0.0, 0.0, 26.126]], "sites_fractional": [["W", 0.2008, 0.7052, 0.0559], ["Se", 0.8668, 0.3722, 0.992], ["Se", 0.868, 0.3709, 0.1205], ["W", 0.3675, 0.0381, 0.0558], ["Se", 0.0337, 0.7045, 0.9922], ["Se", 0.0356, 0.7065, 0.1204], ["W", 0.2005, 0.205, 0.0557], ["Se", 0.8666, 0.8707, 0.9919], ["Se", 0.8689, 0.8739, 0.1202], ["W", 0.3678, 0.5387, 0.0565], ["Se", 0.0342, 0.2054, 0.9912], ["Se", 0.0332, 0.2061, 0.1185], ["W", 0.5336, 0.8713, 0.0561], ["Se", 0.2017, 0.5388, 0.992], ["Se", 0.1997, 0.5381, 0.1199], ["W", 0.5333, 0.3708, 0.0572], ["Se", 0.2006, 0.0383, 0.9916], ["Se", 0.2013, 0.0385, 0.1195], ["W", 0.7011, 0.7067, 0.057], ["Se", 0.3688, 0.3728, 0.9929], ["Se", 0.3653, 0.3702, 0.1206], ["W", 0.8672, 0.0384, 0.0553], ["Se", 0.5345, 0.7049, 0.9925], ["Se", 0.5336, 0.7054, 0.1207], ["W", 0.7008, 0.2057, 0.0561], ["Se", 0.3675, 0.8715, 0.9919], ["Se", 0.3669, 0.8713, 0.1198], ["W", 0.8694, 0.5383, 0.0571], ["Se", 0.5341, 0.2061, 0.9923], ["Se", 0.5337, 0.2038, 0.1204], ["W", 0.034, 0.8717, 0.0558], ["Se", 0.7025, 0.5387, 0.9951], ["Se", 0.7014, 0.5387, 0.1208], ["W", 0.0334, 0.372, 0.0554], ["Se", 0.6997, 0.0385, 0.992], ["Se", 0.7011, 0.0384, 0.1197], ["O", 0.2685, 0.055, 0.8121], ["Ta", 0.1865, 0.1673, 0.8174], ["O", 0.5915, 0.9863, 0.4649], ["O", 0.0787, 0.4235, 0.3798], ["O", 0.5831, 0.9915, 0.6823], ["O", 0.3957, 0.0344, 0.6089], ["Ta", 0.3673, 0.5011, 0.7485], ["O", 0.7295, 0.6034, 0.6764], ["O", 0.542, 0.8215, 0.3797], ["Ta", 0.9135, 0.3135, 0.6515], ["O", 0.1481, 0.9024, 0.5578], ["O", 0.3957, 0.99, 0.5059], ["O", 0.8838, 0.1302, 0.6452], ["O", 0.0655, 0.2922, 0.8209], ["O", 0.9486, 0.4267, 0.8562], ["O", 0.2289, 0.0171, 0.4101], ["O", 0.3381, 0.5559, 0.4053], ["Ta", 0.8852, 0.9074, 0.3613], ["O", 0.3833, 0.7873, 0.5657], ["O", 0.9871, 0.0226, 0.3042], ["O", 0.0658, 0.4887, 0.6585], ["O", 0.7389, 0.2448, 0.4977], ["O", 0.7633, 0.2314, 0.7848], ["Mg", 0.6216, 0.4428, 0.5024], ["Ta", 0.1913, 0.1607, 0.4269], ["O", 0.8828, 0.791, 0.5664], ["Mg", 0.6101, 0.8662, 0.7415], ["O", 0.0764, 0.0653, 0.7523], ["O", 0.7383, 0.7752, 0.402], ["Ta", 0.1708, 0.4716, 0.448], ["O", 0.2586, 0.9847, 0.7058], ["Ta", 0.8879, 0.9048, 0.7943], ["O", 0.6867, 0.8031, 0.796], ["O", 0.5243, 0.7344, 0.4776], ["Ta", 0.948, 0.3609, 0.7891], ["O", 0.9589, 0.5862, 0.2797], ["O", 0.0568, 0.6171, 0.5605], ["Ta", 0.3351, 0.9756, 0.764], ["O", 0.9974, 0.4432, 0.4691], ["O", 0.7758, 0.5065, 0.3718], ["Ta", 0.66, 0.6287, 0.8276], ["Ta", 0.556, 0.3976, 0.3823], ["O", 0.5747, 0.5299, 0.4476], ["O", 0.8196, 0.5512, 0.5185], ["Mg", 0.2183, 0.6027, 0.5746], ["Mg", 0.0663, 0.8862, 0.6939], ["O", 0.0079, 0.8254, 0.3708], ["Ta", 0.4704, 0.9295, 0.6187], ["O", 0.5143, 0.9747, 0.7727], ["O", 0.2753, 0.0994, 0.3016], ["O", 0.1584, 0.2477, 0.3554], ["O", 0.2338, 0.784, 0.7639], ["Ta", 0.4178, 0.8151, 0.4912], ["O", 0.9333, 0.8055, 0.7515], ["Mg", 0.8591, 0.6101, 0.7311], ["Mg", 0.7241, 0.2588, 0.3208], ["O", 0.2192, 0.544, 0.2919], ["O", 0.2304, 0.5411, 0.7441], ["O", 0.2832, 0.3177, 0.7715], ["O", 0.7513, 0.2823, 0.6815], ["O", 0.3002, 0.3599, 0.2731], ["O", 0.9819, 0.9729, 0.6542], ["Mg", 0.424, 0.0747, 0.3251], ["Ta", 0.8517, 0.9146, 0.5981], ["O", 0.8184, 0.749, 0.3101], ["Ta", 0.59, 0.618, 0.6543], ["Ta", 0.9933, 0.7223, 0.5301], ["O", 0.1627, 0.3083, 0.4599], ["O", 0.4206, 0.4441, 0.6854], ["O", 0.2174, 0.1217, 0.4952], ["O", 0.3775, 0.2831, 0.4037], ["O", 0.4234, 0.0182, 0.2439], ["Ta", 0.1676, 0.165, 0.2893], ["O", 0.8, 0.0192, 0.3625], ["O", 0.8292, 0.999, 0.742], ["Mg", 0.9499, 0.2209, 0.3623], ["O", 0.5165, 0.6784, 0.7103], ["O", 0.0585, 0.6394, 0.3688], ["O", 0.5188, 0.5324, 0.353], ["Ta", 0.1614, 0.6539, 0.7044], ["Ta", 0.303, 0.0717, 0.5466], ["O", 0.2933, 0.2023, 0.5918], ["Ta", 0.185, 0.837, 0.3965], ["O", 0.4866, 0.2345, 0.5196], ["O", 0.9789, 0.2774, 0.7252], ["Mg", 0.7812, 0.1325, 0.5417], ["O", 0.2856, 0.8779, 0.3398], ["O", 0.9187, 0.3287, 0.302], ["O", 0.8706, 0.0282, 0.5474], ["O", 0.3039, 0.7959, 0.4371], ["O", 0.4927, 0.1728, 0.739], ["Ta", 0.0585, 0.5066, 0.3171], ["O", 0.1653, 0.2572, 0.67], ["O", 0.5029, 0.0865, 0.4033], ["Ta", 0.6295, 0.1409, 0.7315], ["Ta", 0.9011, 0.6546, 0.3336], ["O", 0.7101, 0.5406, 0.7839], ["O", 0.1211, 0.1455, 0.217], ["O", 0.6164, 0.0156, 0.5778], ["Mg", 0.9024, 0.4374, 0.5319], ["O", 0.4693, 0.573, 0.8065], ["O", 0.3078, 0.7535, 0.6612], ["O", 0.5785, 0.5197, 0.8872], ["O", 0.5671, 0.2906, 0.3303], ["O", 0.0118, 0.0393, 0.8438], ["O", 0.6311, 0.3377, 0.4398], ["O", 0.0354, 0.7036, 0.6856], ["O", 0.2785, 0.2646, 0.876], ["O", 0.597, 0.0584, 0.3174], ["O", 0.0054, 0.0349, 0.4128], ["O", 0.8869, 0.309, 0.5823], ["O", 0.5038, 0.4971, 0.598], ["Mg", 0.8255, 0.379, 0.4301], ["O", 0.8365, 0.7657, 0.8486], ["Ta", 0.5455, 0.6629, 0.4132], ["O", 0.6723, 0.7981, 0.6236], ["Ta", 0.3132, 0.3589, 0.6211], ["O", 0.7793, 0.2177, 0.39], ["Ta", 0.6291, 0.0115, 0.3818], ["Mg", 0.3079, 0.4609, 0.3369], ["O", 0.0569, 0.763, 0.4656], ["O", 0.266, 0.6068, 0.4991], ["O", 0.9733, 0.5122, 0.7541], ["O", 0.2344, 0.4421, 0.59], ["Ta", 0.5573, 0.1502, 0.472], ["Ta", 0.0001, 0.1255, 0.7002], ["H", 0.3041, 0.4053, 0.2416], ["H", 0.3312, 0.945, 0.2415], ["H", 0.4776, 0.9753, 0.2476], ["H", 0.0298, 0.0787, 0.2081], ["H", 0.3618, 0.3465, 0.8844], ["H", 0.0652, 0.3052, 0.8575], ["H", 0.9246, 0.4936, 0.8659], ["H", 0.6262, 0.5127, 0.9167]]}, "definitions": "The barrier for holes is the channel's valence edge less the insulator's, and that for electrons is the insulator's conduction edge less the channel's. By our own rule, the glass's valence edge passes over one filled level for every 20 anions, which in oxides usually puts it 0.2 to 0.7 eV under the highest, and with nitrogen can put it further. Its conduction edge passes over up to as many empty levels that are spread over fewer than ten atoms.", "run_times": ["r²SCAN and HSE06 on the channel in our DFT code, 2 runs (3 to 12 atoms): 24 to 45 s each on 16 vCPUs (AMD EPYC, Intel Xeon).", "melt, quench and vibrations of the glass with PET-MAD, 6 runs (104 atoms): 2,149 to 2,491 s each on 4 vCPUs (AMD EPYC).", "r²SCAN relaxation of the glass in our DFT code, 6 runs (104 atoms): 191 to 600 s each on 16 vCPUs (AMD EPYC, Intel Xeon).", "levels of the glass in our DFT code, once with HSE06 and twice with dielectric-dependent PBE0, 6 runs (104 atoms): 211 to 455 s each on 16 vCPUs (AMD EPYC, Intel Xeon).", "melt and quench of the film with PET-MAD, 16 runs (134 atoms): 938 to 2,247 s each on 4 vCPUs (AMD EPYC, Intel Xeon).", "relaxation of the sheet on the film with PET-MAD and D3, 16 runs (170 atoms): 313 to 1,190 s each on 4 vCPUs (AMD EPYC, Intel Xeon).", "r²SCAN+rVV10 relaxation of the stack in our DFT code, 16 runs (170 atoms): 83 to 154 s each on 16 vCPUs (AMD EPYC)."]}